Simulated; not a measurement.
{"formula": "SrGaSn3", "space_group": "C2/m", "property": "electric field gradients and quadrupole couplings", "method": {"name": "r²SCAN", "program": "dft", "known_error": "In our tests on 74 crystals, 83 quadrupole couplings of various elements lay typically 10% from the measured ones, and within 25% four times in five, though small ones can be far off."}, "notes": ["The gradients are for atoms at rest. Vzz is the tensor's principal value of largest size. A coupling is the size of eQVzz/h, for the isotope's tabulated quadrupole moment Q (Stone, IAEA, INDC(NDS)-0833, 2021). A site's number counts its element's sites in the structure's order.", "Spin–orbit coupling is left out, which can move the gradients at and beside Sn. In our tests it moved some heavy elements' by next to nothing, and Bi's in Bi₂Se₃ by over half.", "The remaining notes are on the crystal's structure and ground state.", "r²SCAN puts grey tin, the reference for Sn, about 0.1 eV per atom too far below white tin, the metal (against the real difference in Mehl et al., arXiv:2010.07168). So a metal's formation energy can be about 0.1 eV too high for each Sn atom, as our fit to measured intermetallics also finds, with a wide scatter. That changes its energy above the hull only where elemental Sn is a competing phase."], "caution": "Some of these results are doubtful; see the notes after them.", "structure": {"cell": {"a": 16.853, "b": 5.326, "c": 6.653, "beta": 110.91}, "sites": [["Sr", "4i", 0.1477, 0, 0.2744], ["Ga", "4i", 0.497, 0, 0.1903], ["Sn", "4i", 0.053, 0, 0.7303], ["Sn", "4i", 0.2378, 0, 0.8496], ["Sn", "4i", 0.3696, 0, 0.3932]], "relaxed_in": "r²SCAN", "starting_structure": "a calculated one from the Alexandria database"}, "values": {"sites": {"Sr": {"Vzz_1e21_V_per_m2": 1.77, "asymmetry": 0.77, "isotope": "87Sr", "quadrupole_coupling_size_MHz": 13.0, "highest_NQR_line_MHz": 2.06}, "Ga": {"Vzz_1e21_V_per_m2": -4.07, "asymmetry": 0.2, "Vzz_axis": "towards a neighbouring Ga", "isotope": "69Ga", "quadrupole_coupling_size_MHz": 16.8, "highest_NQR_line_MHz": 8.46}, "Sn1": {"Vzz_1e21_V_per_m2": 9.79, "asymmetry": 0.41}, "Sn2": {"Vzz_1e21_V_per_m2": -16.7, "asymmetry": 0.08}, "Sn3": {"Vzz_1e21_V_per_m2": -6.13, "asymmetry": 0.88}}}, "ground_state": {"method": "r²SCAN", "program": "dft", "energy_above_hull_meV_per_atom": 117, "magnetic_order": "none"}, "notes_on_the_results": {"notes": ["By Löwdin's projections, Ga's p orbital along the axis of Vzz holds 0.74 electrons, and the two across it 0.68 each on average. These counts move charge from anions to cations, so they compare only between sites with like neighbours, and to about 0.03 electron. In our tests an imbalance of under 0.2 electron followed the gradient poorly.", "At Sr, Sn1, Sn2 and Sn3, a coarser mesh of k-points may change the gradient by up to a quarter, or by 0.04 × 10²¹ V/m² where it is small.", "Where the asymmetry is near 1, Vzz's sign and axis say little."]}, "run_times": {"this_property": ["r²SCAN single point with electric field gradients, 2 runs (10 atoms): 38 s (768 k-points) and 57 s (1,536 k-points) on 16 vCPUs (Intel Xeon).", "r²SCAN single point (10 atoms, 320 k-points): 14 s on 16 vCPUs (Intel Xeon).", "Together these used 29 vCPU-minutes."]}}